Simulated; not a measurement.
{"formula": "Tm2Zn17", "space_group": "P6_3/mmc", "property": "Bader charges", "method": {"name": "r²SCAN, with Bader's analysis of the density", "program": "our DFT code", "known_error": "In our tests on ten compounds of lanthanides with 4f in the core, our DFT code's charge on the lanthanide was 0.03 to 0.08 e higher than VASP's, and no other element's differed by more."}, "notes": ["Sites are numbered by element in the order of the structure's list, and are given only where an element's atoms differ by 0.05 e or more.", "A Bader charge is not an oxidation state: in a salt it's usually smaller, and in an alloy it also counts how the atoms share the space.", "Our own script averages the atoms' charges, and gives any maximum of the density on a bond between two like atoms of a non-metal or metalloid to those atoms.", "Electrons between the atoms, as in an electride, count as an atom's unless the density has a maximum there.", "The remaining notes are on the crystal's structure and ground state.", "Tm is calculated as trivalent, with its 4f electrons held in the core, so their moment and levels are left out. Its PAW file is pslibrary's, regenerated with an added f projector that was set by agreement with VASP."], "structure": {"cell": {"a": 8.813, "c": 8.602}, "sites": [["Tm", "2b", 0, 0, 0.25], ["Tm", "2c", "1/3", "2/3", 0.25], ["Zn", "4f", "1/3", "2/3", 0.6005], ["Zn", "6g", 0.5, 0, 0], ["Zn", "12j", 0.3666, 0.0376, 0.25], ["Zn", "12k", 0.162, 0.324, 0.0205]], "relaxed_in": "r²SCAN", "starting_structure": "a calculated one from the Materials Project"}, "values": {"mean_charges_e": {"Tm": 1.56, "Zn": -0.18}, "charges_of_unlike_sites_e": {"Zn1": -0.13, "Zn2": -0.16, "Zn3": -0.19, "Zn4": -0.21}, "mean_basin_volumes_Å3": {"Tm": 16.6, "Zn": 15.1}}, "ground_state": {"method": "r²SCAN", "program": "our DFT code", "energy_above_hull_meV_per_atom": 0, "magnetic_order_without_4f_moments": "none"}, "run_times": {"this_property": ["Our DFT code, r²SCAN single point with Bader charges (38 atoms, 6×6×6 k-mesh): 1.8 min on 16 vCPUs (Intel Xeon)."]}}